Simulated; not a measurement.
{"formula": "YScO3", "space_group": "Ibca", "property": "point defect", "of": {"defect": "Zr on Y's site", "site": ["Y", "8e", 0, 0.25, 0.0361]}, "method": {"name": "HSE06 supercell at one k-point, with the atoms relaxed from where r²SCAN left them after a search in PBEsol, and corrected for its size, with r²SCAN's changes of energy in a larger supercell of 160 atoms", "program": "VASP 6.6.1, with our DFT code for the band gap and the permittivities, and pydefect 0.10.1 for the correction", "known_error": "Twenty donors' levels were 0.13 eV from measured ones on average, but the eight deeper than 0.1 eV were 0.3 off and the worst 1.2; those tests had no larger supercell and no relaxation in the hybrid."}, "notes": ["Only the nearest neighbours are listed, so longer bonds may be left out. An element's sites are numbered in the order in which the structure lists them.", "The remaining notes are on the crystal's structure and ground state.", "The gap in r²SCAN is typically 20 to 30% too narrow, by our tests."], "caution": "Some of these results are doubtful; see the notes after them.", "values": {"host_band_gap_eV": 5.64, "stable_charges": [1, 0, -1, -2, -3], "transition_levels": [{"charges": "+1/0", "above_valence_band_eV": 5.06, "below_conduction_band_eV": 0.58}, {"charges": "0/-1", "above_valence_band_eV": 5.09, "below_conduction_band_eV": 0.55}, {"charges": "-1/-2", "above_valence_band_eV": 5.51, "below_conduction_band_eV": 0.12}, {"charges": "-2/-3", "above_valence_band_eV": 5.55, "below_conduction_band_eV": 0.09}], "capture_of_a_carrier": {"charge_before": 0, "captures": "hole", "zero_phonon_line_eV": 5.06, "relaxation_energy_eV": 1.32, "mean_phonon_energy_meV": 57, "huang_rhys_factor": 23.4, "classical_barrier_to_nonradiative_capture_eV": 2.64, "emission_peak_if_radiative_eV": 3.74, "emission_width_at_300_K_eV": 0.72}}, "structure": {"cell": {"a": 10.187, "b": 10.213, "c": 10.293}, "sites": [["Y", "8d", 0.25, 0.0322, 0], ["Y", "8e", 0, 0.25, 0.0361], ["Sc", "8b", 0.25, 0.25, 0.25], ["Sc", "8c", 0.4626, 0, 0.25], ["O", "16f", 0.1098, 0.1505, 0.8744], ["O", "16f", 0.1163, 0.1082, 0.1616], ["O", "16f", 0.1577, 0.1224, 0.6182]], "relaxed_in": "r²SCAN", "starting_structure": "an ordered model of a disordered alloy, made by putting other elements into a structure from the Materials Project or the Crystallography Open Database and relaxing it with the learned potential PET-OMat"}, "ground_state": {"method": "r²SCAN", "program": "our DFT code", "energy_above_hull_meV_per_atom": 38, "magnetic_order": "none"}, "notes_on_the_results": {"notes": ["Charges from +1 to −3 were calculated, in a supercell of 80 atoms whose images lie 10.2 Å apart. There, at one mean-value k-point, away from Γ, VASP relaxed 47 defect structures with PBEsol, and then, with r²SCAN, the best at each charge that the defect held. A relaxation stops, often at its first step in the second functional, once it is predicted to gain under 4 meV more in the first or 8 meV in the second, and that gain is counted. One that runs out of steps may have up to 50 meV left. The size correction (after Kumagai and Oba) uses a static permittivity of 14.6 to 17.7 by axis. Each of two sites of Y had its own search through the charges. The numbers here are for the site Y2, on which the defect costs least in r²SCAN, to within 0.05 eV, at a charge of 0.", "VASP then relaxed the perfect cell and six of the defect's structures in HSE06, on the same lattice. The perfect cell's atoms moved by up to 0.01 Å, which gained 0.01 eV, and the defect's structures were given the same moves beforehand. The valence-band top is the perfect cell's highest level, moved by r²SCAN's step from its k-point to the true top. The gap of 5.64 eV is HSE06's by our DFT code on r²SCAN's structure, plus the 0.02 eV by which relaxing widened it at the cell's k-point.", "With r²SCAN, VASP also relaxed the states that are stable or nearly so in a larger supercell, of 160 atoms whose images lie 14.4 Å apart, and corrected them likewise. That changed their energies by 0.00 eV at +1, −0.02 eV at 0, +0.03 eV at −1, +0.09 eV at −2 and +0.19 eV at −3. HSE06 wasn't run in that cell, and its energies at those charges are given the same changes. A still larger cell might move a level by up to as much again, either way.", "As the Fermi level rises through the gap, the defect's charge goes from +1 to 0, then −1, then −2, then −3. (+1/0) lies 5.06 eV above the valence-band top and 0.58 eV below the conduction-band bottom. (0/−1) lies 5.09 eV above the valence-band top and 0.55 eV below the conduction-band bottom. (−1/−2) lies 5.51 eV above the valence-band top and 0.12 eV below the conduction-band bottom. (−2/−3) lies 5.55 eV above the valence-band top and 0.09 eV below the conduction-band bottom.", "Counting from the valence-band top, the study from r²SCAN's energies, in HSE06's gap of 5.62 eV on r²SCAN's structure, has (+1/0) at 4.82 eV; (0/−1) unsettled at 5.15 eV; (−1/−2) at 5.35 eV; (−2/−3) at 5.46 eV. That study's energy at a charge of 0 isn't plain r²SCAN's, whose self-interaction tends to spread a carrier. The trapped electron's energy is taken from its orbital, as calculated in the same structure without that carrier. Not all of that study's levels are settled.", "At a charge of +1, it has 6 O at 2.08 to 2.15 Å, where Y had 6 O at 2.23 to 2.26 Å. At a charge of 0, with one unpaired electron and 71% of the atoms' spin on one Zr, one Sc and one Y, it has 6 O at 2.12 to 2.20 Å, where Y had 6 O at 2.23 to 2.26 Å. At a charge of −1, it has 6 O at 2.11 to 2.36 Å, where Y had 6 O at 2.23 to 2.26 Å. At a charge of −2, with one unpaired electron and 55% of the atoms' spin on two Sc and one Zr, it has 6 O at 2.09 to 2.46 Å, where Y had 6 O at 2.23 to 2.26 Å, and lies 0.3 Å off the site. At a charge of −3, it has 5 O at 2.07 to 2.30 Å, where Y had 6 O at 2.23 to 2.26 Å (of which 1 O is now 2.61 Å away), and lies 0.4 Å off the site.", "The defect's own relaxation in HSE06 gained 0.01 eV at +1, 0.02 eV at 0, 0.02 eV at −1, 0.02 eV at −2 and 0.02 eV at −3. With self-interaction taken out, the study in r²SCAN traps an electron 0.80 eV from the conduction-band bottom, at a charge of 0. Methods can differ by half an eV or more on such a carrier, even on one structure.", "At a charge of 0 the defect can capture a hole from the valence-band top, which frees 5.06 eV. The atoms then move, by 2.4 amu^½ Å in mass-weighted distance, and give 1.32 eV to phonons, so the emission peaks at 3.74 eV. Of that relaxation, 0.36 eV is the correction for the cell's size, mostly for the ions' polarisation beyond it. The motion and its forces are only those within the cell. By the forces that set off that motion, the phonons' mean energy is 57 meV, and so the Huang–Rhys factor is 23. That makes the band 0.64 eV wide at half its height in the cold, and 0.72 eV at 300 K. The two states' parabolas cross 2.6 eV up, which is the classical barrier to capture without light. Any error in HSE06's gap passes into these energies. Stiff modes rule the phonons' mean energy, so the Huang–Rhys factor is a lower bound. In our one test, HSE06 put the emission of C in GaN 0.6 eV too low.", "Where Zr has a partly filled d or f shell, its levels are less sure, since its starting structures and spins come from semilocal functionals, and a hybrid too can misplace such a shell. That near the conduction-band bottom, and at so high a charge, (−1/−2) and (−2/−3) may not lie in the gap at all, given the error of the correction for the cell's size.", "The levels on the other site are only for information, and are from r²SCAN's energies in the first supercell, counted from HSE06's valence-band top. On Y1 it costs 0.02 eV more in mid-gap, and has (+1/0) at 4.83 eV; (0/−1) unsettled at 5.08 eV; (−1/−2) at 5.25 eV; (−2/−3) at 5.34 eV.", "The charges 0 and −2 are stable by 0.02 eV at most, which is within this method's error, so they may not all be stable. In the study in r²SCAN, the last electron at a charge of −1, −2 and −3 is bound hardly more deeply, if at all, than one that traps itself in the perfect crystal, which gains 0.47 eV with its self-interaction avoided. So it may belong or pass to the host, and those charges may not be stable. HSE06 often makes so wide a gap too narrow, by a few tenths of an eV or, in the widest, by over 2 eV, so levels may lie further from one edge or both than is given, and one just inside the true gap may be missed.", "The remaining notes are on the crystal's structure and ground state.", "Another structure of this formula, one from the Materials Project in space group Pnma, lies 23 meV per atom below the crystal."]}, "run_times": {"this_property": ["Our DFT code, r²SCAN single point (40 atoms, 3×3×3 k-mesh): 17 s on 4 vCPUs (AMD EPYC).", "Our DFT code, HSE06 single point with band energies (40 atoms, 16 k-points, bands at 5 k-points): 5.4 min on 16 vCPUs (Intel Xeon).", "Our DFT code, r²SCAN single point with band energies (40 atoms, 32 k-points, bands at 4 k-points): 28 s on 4 vCPUs (Intel Xeon 6975P-C).", "Our DFT code, r²SCAN DFPT Γ-point phonons, permittivity and Born charges with their ground state (40 atoms, 3×3×3 k-mesh, further k-points of its own for the field's response): 7 s on one H100 GPU.", "pydefect, finite-size charge corrections, 77 runs: 1 to 6 s each on 4 vCPUs (AMD EPYC), summing to 3.5 min.", "Its runs, timed or not, include those on the perfect crystal, and the semilocal search for the defect's structures."]}}